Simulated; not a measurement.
{"formula": "Rb2NpBr4Cl2", "space_group": "C2/m", "property": "Bader charges", "method": {"name": "r²SCAN+U (U = 1 eV on Np), with Bader's analysis of the density", "program": "our DFT code", "known_error": "In our tests on over 100 crystals, our DFT code's and VASP's mean charges of an element differed by 0.01 e in the median, and by about 0.3 e at most, in perchlorates, where our DFT code's match a calculation with all the electrons."}, "notes": ["A Bader charge is not an oxidation state: in a salt it's usually smaller, and in an alloy it also counts how the atoms share the space.", "Our own script averages the atoms' charges, and gives any maximum of the density on a bond between two like atoms of a non-metal or metalloid to those atoms.", "The values leave out spin–orbit coupling.", "The remaining notes are on the crystal's structure and ground state.", "The ground state's moments on neptunium are the spins alone, without the orbital moments that spin–orbit coupling brings. The real moments on neptunium, and their order, may be quite different, or they may vanish.", "With spin–orbit coupling a gap in r²SCAN+U is usually too narrow, so it needn't be nearer the real one than the gap without.", "r²SCAN+U can choose the wrong magnetic order, or give one to a crystal that really has none."], "caution": "The crystal's structure or ground state is in some doubt; see the notes after the results.", "values": {"mean_charges_e": {"Rb": 0.89, "Np": 2.23, "Br": -0.66, "Cl": -0.68}, "mean_basin_volumes_Å3": {"Rb": 30.7, "Np": 19.0, "Br": 41.0, "Cl": 34.5}}, "structure": {"cell": {"a": 12.852, "b": 7.76, "c": 6.337, "beta": 96.49}, "sites": [["Rb", "4i", 0.3383, 0, 0.7216], ["Np", "2a", 0, 0, 0], ["Br", "8j", 0.0983, 0.2569, 0.7899], ["Cl", "4i", 0.1572, 0, 0.2938]], "relaxed_in": "r²SCAN+U (U = 1 eV on Np)", "starting_structure": "a calculated one from the Alexandria database"}, "ground_state": {"method": "r²SCAN+U", "program": "our DFT code", "energy_above_hull_meV_per_atom": 6, "magnetic_order": "antiferromagnetic", "kind_of_order_is_decided_in_this_method": false}, "notes_on_the_results": {"notes": ["The remaining notes are on the crystal's structure and ground state.", "The magnetic order is undecided, since the lowest states are too close to rank with confidence.", "The gap depends on the order: in r²SCAN+U and on the same k-points, another state, with a net moment of 3.0 μB per formula unit, has a gap that is 0.19 eV narrower."]}, "run_times": {"this_property": ["Our DFT code, r²SCAN+U single point with Bader charges (18 atoms, 72 k-points, spin-polarised): 1.9 min on 16 vCPUs (Intel Xeon)."]}}